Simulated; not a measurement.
{"formula": "NbVS4", "space_group": "Cmm2", "property": "orbital make-up of the electronic states", "method": {"name": "r²SCAN+rVV10, with Löwdin's projections of the states", "program": "our DFT code", "known_error": "In our tests on 61 crystals, our DFT code and VASP agreed within 0.05 eV on a centre and 1 point on a share nine times in ten, but another choice of orbitals often changes a share by 10 to 60% of itself, and typically moves a centre by 0.1 eV, or by 0.3 for an early metal's d and 0.7 for a metal's p."}, "notes": ["Our DFT code projects the states on free atoms' orbitals, made orthogonal by Löwdin's method, and our own script averages over energy, so counts and shares are approximate.", "A shell's centre is the mean energy of the middle 80% of its filled states, over all its element's atoms, and its marks are the means around their 10% and 90% points. Its count includes its share of the bonds, so a formally empty shell has one too.", "Energies are from the valence-band top, and states are counted down to −17 eV. A shell may have gaps between its marks, so its centre is a mean and needn't be a level. Weight in a distant band can pull a mark far out, and the centre too.", "The shares of the highest filled and the lowest empty state are means over any states that are degenerate with them. Those within 0.3 eV can differ, since a flatter band nearby can outweigh that state.", "The rest of the states lies in shells that aren't named, such as most elements' outer s, or in no orbital, as between the atoms. Most metals' empty p shells aren't projected on, so their neighbours' counts and shares take in part of that weight.", "The remaining notes are on the crystal's structure and ground state.", "Without a U, the gap in r²SCAN+rVV10 of a compound with moments on an open d shell can be several times too narrow.", "r²SCAN+rVV10 can choose the wrong magnetic order, or give one to a crystal that really has none."], "caution": "The crystal's structure or ground state is in some doubt; see the notes after the results.", "values": {"filled_shells": {"Nb 4d": {"electrons_per_atom": 4.0, "centre_eV": null, "lower_mark_eV": null, "upper_mark_eV": -0.6}, "V 3d": {"electrons_per_atom": 3.8, "centre_eV": -2.09, "lower_mark_eV": -5.9, "upper_mark_eV": -0.3}, "S 3p": {"electrons_per_atom": 4.4, "centre_eV": -2.86, "lower_mark_eV": -4.9, "upper_mark_eV": -1.0}}, "shares_within_0.3_eV_of_the_valence_band_top_percent": {"V 3d": 36, "S 3p": 33, "Nb 4d": 27, "the rest": 4}, "shares_within_0.3_eV_of_the_conduction_band_bottom_percent": {"Nb 4d": 43, "V 3d": 36, "S 3p": 16, "the rest": 5}, "shares_of_the_highest_filled_state_percent": {"S 3p": 32, "Nb 4d": 32, "V 3d": 30, "the rest": 6}, "shares_of_the_lowest_empty_state_percent": {"Nb 4d": 43, "V 3d": 42, "S 3p": 11, "the rest": 5}}, "structure": {"cell": {"a": 3.28, "b": 12.338, "c": 5.639}, "sites": [["Nb", "2a", 0, 0, 0], ["V", "2b", 0, 0.5, 0.5026], ["S", "4e", 0, 0.1222, 0.6604], ["S", "4e", 0, 0.3754, 0.1777]], "relaxed_in": "r²SCAN+rVV10", "starting_structure": "a calculated one from the Open Quantum Materials Database"}, "ground_state": {"method": "r²SCAN+rVV10", "program": "our DFT code", "energy_above_hull_meV_per_atom": 43, "magnetic_order": "antiferromagnetic"}, "notes_on_the_results": {"notes": ["Part of Nb 4d lies far down, among the s bands, which pull its lower mark down to −9.6 eV, and can pull its centre too, which comes out at −3.36 eV, so neither is given as a value.", "The remaining notes are on the crystal's structure and ground state.", "The crystal's relaxation moved far from the starting structure."]}, "run_times": {"this_property": ["Our DFT code, r²SCAN+rVV10 single point with density of states (12 atoms, 9×9×9 k-mesh, 18×18×18 k-mesh for the density of states, spin-polarised): 1.8 min on 16 vCPUs (AMD EPYC)."]}}